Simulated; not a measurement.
{"material": "amorphous SiO₂/largely crystalline HfO₂ with an oxide layer of 50% Ag and 50% Lu, at 10.9×10¹⁴ cations/cm²", "family": "thinner and thicker dipole layers between amorphous silica and largely crystalline hafnia", "design": {"dopant": "Lu", "codopant": "Ag", "share": 50, "cations": 12}, "added_cations_1e14_per_cm2": {"Ag": 5.44, "Lu": 5.44}, "method": "Learned potentials made this structure. NEP89 quenched the two films, and PET-MAD relaxed them, and then, with every mass set to 25 u, melted the middle of the stack at 5000 K, held it at 3200 K for 4.5 ps, cooled it to 1400 K in 9 ps and then to 100 K, and relaxed it. r²SCAN at 500 eV (PAW, Γ point, dipole correction) then relaxed it for up to 12 steps, towards 0.12 eV/Å. Atoms tagged 0 stayed where the potentials put them, and those tagged 2 moved as one body. The undoped stacks' and crystalline oxides' values were calculated beforehand in the DFT code, with the same PAW files. A threshold shift is the vacuum step of a blank, which is the same stack with a layer of HfO₂, less this stack's. The blank's layer has as many cations as this one. What HSE06 adds to the blank is taken from a blank with eight. No cell was tested for whether bonds still join the silica to the hafnia.", "check_against_measurements": "At this dose the method failed its check. With La, Al and Y, mean shifts from the blank were 0.37 V off, where predicting no shift gives 0.29, though the three came out in the measured order. From the stack with no layer, which wasn't the check's zero, they were 0.20 V off. The measured values were interpolated or scaled from other doses, and the other elements and quantities are unchecked at this one. No measured shift was compared for Ag. No measured shift was compared for Lu.", "limits": "There is no silicon channel, gate metal or fixed charge, and the layer was put at the interface by hand. The potentials have no explicit long-range electrostatics. PET-MAD's energies favour large dipoles more than r²SCAN's do, so it probably exaggerates differences between layers. The slab's free faces can set its gap. The melt's height is fixed by an assumed volume for each oxide, which the added thickness mostly repeats.", "note": "This is one small glass. Its step scatters from glass to glass by 0.6 to 1.2 V, depending on the layer, so only the mean of many is a prediction. A state's shares are as the DFT code divides it among the atoms, and another division would give other shares.", "zero_of_the_shifts": "The blank only adds HfO₂ to HfO₂, which should shift nothing, yet its vacuum step lies 0.41 ± 0.05 V from that of the stack with no layer, for an unknown cause. So the zero of these shifts is unsure by about that much, and those from the blank were mostly more negative than the measured ones.", "threshold_shift_of_all_cells_V": {"mean": -1.001, "standard_error": 0.092, "cells": 122, "mean_from_the_stack_with_no_layer": -0.573}, "r2SCAN": {"vacuum_step_hafnia_less_silica_eV": -0.204, "slab_gap_eV": 2.679, "highest_filled_state_shares": {"Si": 0.01, "O": 0.63, "Hf": 0.01, "Ag": 0.32, "Lu": 0.03}, "lowest_empty_state_shares": {"Si": 0.04, "O": 0.43, "Hf": 0.02, "Ag": 0.45, "Lu": 0.07}, "threshold_shift_V": -1.789, "largest_force_left_eV_per_angstrom": 0.337, "dopants": {"Ag": {"effective_coordination_number": 3.23, "oxygen_bond_angstrom": 2.319, "share_of_its_oxygens_on_Si": 0.68, "share_of_its_oxygens_on_Hf": 0.42}, "Lu": {"effective_coordination_number": 5.6, "oxygen_bond_angstrom": 2.226, "share_of_its_oxygens_on_Si": 0.3, "share_of_its_oxygens_on_Hf": 0.74}}, "Si_O_Si_bridges": 43, "oxygens_on_one_Si": 11, "O_O_bonds": 0}, "structure_from_the_learned_potentials": {"cell_angstrom": [10.5, 10.5, 30.0], "elements": "Si Si Si O O Si O Si O O O O O Si O Si O Si O O O Si O O Si O O O O O Si Si Si O Si Si O Si O O O O Si O Si O O O O O Si Si O O O Si Si O O O Si O O Si O O O O O O O O O O Hf O Hf Hf Hf O O Hf O O O O O O Hf Hf O Hf Hf O O Hf Hf O O Hf Hf Hf O O O Hf O Hf O Hf Hf O O O O O Hf O O Hf O O O O O O O O O O Hf O O O O O Hf O O Hf O O O Hf Ag O O Ag Lu Ag O O Ag Ag Lu O O Lu O Ag Lu O O Lu Lu O O O", "tags": "011111111000010101011101111100100011001111100111110000000001000010010111211122221121122112212122121221212111221211121122111121211211222121222221111111111111111111111111", "positions_angstrom": [[6.223, 4.49, 6.546], [6.496, 4.67, 9.513], [8.297, 2.649, 10.52], [2.712, 4.19, 14.041], [9.293, 7.472, 13.306], [1.625, 5.595, 10.752], [0.967, 4.954, 9.393], [0.052, 7.473, 12.417], [0.738, 6.018, 12.07], [4.187, 0.811, 5.895], [7.568, 8.087, 5.997], [6.368, 3.982, 8.073], [7.666, 4.291, 5.798], [5.455, 6.842, 12.746], [9.73, 7.758, 7.478], [3.84, 1.207, 12.05], [4.166, 2.169, 8.089], [8.446, 0.305, 12.174], [9.373, 4.705, 7.732], [7.43, 10.344, 10.933], [2.228, 0.891, 12.554], [1.183, 10.168, 12.23], [4.89, 8.663, 6.35], [8.431, 1.981, 12.004], [9.908, 5.533, 16.313], [5.177, 5.65, 9.616], [7.532, 5.936, 9.751], [1.135, 8.69, 13.012], [3.679, 10.112, 8.189], [10.27, 10.38, 7.205], [7.513, 0.147, 9.333], [9.988, 9.17, 8.219], [6.169, 7.696, 6.806], [6.127, 0.39, 8.37], [6.217, 6.949, 9.796], [3.541, 4.239, 12.659], [9.416, 6.224, 5.448], [9.2, 7.764, 5.943], [9.641, 3.438, 10.093], [2.655, 4.524, 11.31], [4.408, 7.876, 13.496], [10.417, 8.03, 10.86], [1.371, 8.346, 10.206], [8.571, 9.499, 8.896], [10.389, 3.931, 8.745], [5.846, 7.537, 11.253], [8.232, 1.596, 9.282], [6.931, 3.519, 10.557], [2.273, 7.021, 10.201], [10.142, 8.973, 19.865], [9.216, 4.729, 6.102], [3.746, 9.859, 6.568], [6.428, 7.874, 8.429], [5.076, 3.48, 5.94], [2.205, 9.547, 6.028], [0.645, 10.102, 5.872], [0.906, 2.618, 6.203], [0.977, 9.071, 8.839], [0.717, 1.18, 5.4], [4.13, 2.768, 12.326], [3.995, 2.358, 6.469], [5.842, 6.102, 6.507], [2.51, 2.918, 6.077], [4.596, 0.791, 8.851], [4.118, 0.975, 10.389], [0.59, 2.769, 7.823], [10.373, 3.712, 5.526], [1.995, 9.679, 10.883], [10.183, 8.895, 5.177], [6.742, 6.754, 13.679], [4.847, 0.322, 12.85], [4.724, 5.371, 12.615], [9.86, 4.675, 23.001], [2.313, 3.451, 18.009], [8.05, 4.75, 19.117], [9.749, 7.136, 16.063], [1.111, 0.54, 23.294], [6.36, 8.448, 24.391], [2.856, 3.201, 24.393], [6.36, 9.922, 23.001], [6.685, 9.074, 15.843], [9.899, 2.303, 20.629], [6.36, 1.949, 22.808], [1.146, 0.848, 21.226], [6.717, 0.749, 18.997], [4.608, 1.905, 24.766], [1.11, 1.91, 24.766], [4.65, 0.874, 21.252], [6.306, 2.011, 20.604], [9.86, 3.203, 24.393], [2.861, 9.925, 23.007], [9.624, 7.255, 20.745], [6.357, 3.2, 24.393], [7.773, 8.441, 20.384], [1.11, 7.158, 24.767], [9.863, 8.452, 24.395], [1.944, 4.104, 15.937], [2.86, 1.952, 22.808], [3.021, 5.564, 19.309], [4.61, 0.538, 23.292], [4.608, 5.786, 23.286], [8.404, 10.104, 19.427], [6.363, 7.198, 22.804], [4.676, 5.922, 21.261], [8.106, 1.905, 24.764], [10.145, 0.75, 16.653], [4.652, 3.183, 20.18], [3.031, 2.124, 20.726], [8.111, 7.155, 24.76], [1.109, 5.791, 23.29], [6.14, 7.194, 20.626], [1.106, 4.352, 24.819], [6.631, 3.495, 18.375], [10.486, 4.554, 15.147], [1.36, 2.035, 16.084], [4.608, 4.346, 24.814], [2.95, 1.192, 17.071], [0.989, 6.146, 21.063], [9.866, 1.954, 22.809], [2.861, 8.45, 24.393], [4.583, 2.335, 16.911], [3.598, 5.138, 16.469], [3.77, 10.311, 15.89], [8.233, 0.767, 21.146], [8.108, 4.347, 24.815], [8.074, 5.925, 21.063], [9.862, 9.924, 23.006], [1.923, 8.052, 19.225], [9.852, 3.754, 19.125], [6.359, 4.672, 23.001], [3.022, 7.06, 20.591], [7.959, 3.259, 20.643], [4.611, 7.153, 24.76], [2.859, 7.202, 22.806], [9.871, 7.204, 22.807], [0.838, 5.505, 17.203], [8.109, 5.787, 23.288], [9.957, 1.032, 19.06], [2.857, 4.674, 23.004], [8.11, 0.536, 23.293], [4.612, 9.595, 24.818], [8.108, 9.596, 24.818], [1.112, 9.6, 24.823], [1.142, 4.791, 19.21], [9.068, 2.923, 14.321], [9.034, 9.602, 17.521], [9.764, 6.367, 18.985], [6.412, 7.627, 17.322], [5.19, 9.609, 14.47], [4.04, 6.668, 15.21], [8.524, 4.974, 16.981], [3.004, 0.967, 19.077], [7.226, 5.639, 15.352], [1.982, 9.346, 15.059], [1.471, 10.087, 19.581], [10.234, 10.074, 15.135], [10.118, 0.096, 11.972], [6.629, 1.807, 17.182], [6.382, 6.133, 18.888], [1.644, 1.008, 9.181], [8.584, 8.714, 14.874], [4.573, 8.296, 20.256], [1.318, 3.323, 20.653], [0.186, 8.076, 17.775], [4.46, 4.307, 18.235], [8.493, 1.801, 16.218], [1.287, 10.121, 17.459], [7.834, 10.237, 13.506]]}, "structure_after_r2SCAN": {"cell_angstrom": [10.5, 10.5, 30.0], "elements": "Si Si Si O O Si O Si O O O O O Si O Si O Si O O O Si O O Si O O O O O Si Si Si O Si Si O Si O O O O Si O Si O O O O O Si Si O O O Si Si O O O Si O O Si O O O O O O O O O O Hf O Hf Hf Hf O O Hf O O O O O O Hf Hf O Hf Hf O O Hf Hf O O Hf Hf Hf O O O Hf O Hf O Hf Hf O O O O O Hf O O Hf O O O O O O O O O O Hf O O O O O Hf O O Hf O O O Hf Ag O O Ag Lu Ag O O Ag Ag Lu O O Lu O Ag Lu O O Lu Lu O O O", "tags": "011111111000010101011101111100100011001111100111110000000001000010010111211122221121122112212122121221212111221211121122111121211211222121222221111111111111111111111111", "positions_angstrom": [[6.223, 4.49, 6.546], [6.521, 4.672, 9.503], [8.304, 2.658, 10.492], [3.07, 4.313, 13.708], [9.243, 7.318, 13.201], [1.713, 5.621, 10.645], [1.018, 4.93, 9.331], [0.045, 7.312, 12.328], [0.75, 5.872, 11.949], [4.187, 0.811, 5.895], [7.568, 8.087, 5.997], [6.368, 3.982, 8.073], [7.666, 4.291, 5.798], [5.509, 6.91, 12.601], [9.73, 7.758, 7.478], [3.949, 1.152, 12.044], [4.166, 2.169, 8.089], [8.55, 0.328, 12.073], [9.373, 4.705, 7.732], [7.448, 10.38, 10.914], [2.408, 0.841, 12.632], [1.133, 10.174, 12.605], [4.89, 8.663, 6.35], [8.48, 1.997, 11.969], [10.602, 5.47, 15.88], [5.233, 5.687, 9.6], [7.595, 5.912, 9.702], [1.114, 8.445, 12.965], [3.679, 10.112, 8.189], [10.27, 10.38, 7.205], [7.514, 0.16, 9.31], [9.988, 9.17, 8.219], [6.169, 7.696, 6.806], [6.127, 0.39, 8.37], [6.307, 6.948, 9.757], [3.856, 4.266, 12.336], [9.416, 6.224, 5.448], [9.2, 7.764, 5.943], [9.642, 3.462, 10.092], [2.914, 4.661, 11.072], [4.353, 7.908, 13.178], [10.357, 7.939, 10.809], [1.322, 8.42, 10.276], [8.571, 9.499, 8.896], [10.389, 3.931, 8.745], [6.03, 7.618, 11.182], [8.24, 1.608, 9.25], [6.935, 3.517, 10.545], [2.259, 7.102, 10.18], [10.998, 8.829, 19.248], [9.216, 4.729, 6.102], [3.746, 9.859, 6.568], [6.428, 7.874, 8.429], [5.076, 3.48, 5.94], [2.205, 9.547, 6.028], [0.645, 10.102, 5.872], [0.906, 2.618, 6.203], [0.977, 9.071, 8.839], [0.717, 1.18, 5.4], [4.306, 2.741, 12.086], [3.995, 2.358, 6.469], [5.842, 6.102, 6.507], [2.51, 2.918, 6.077], [4.596, 0.791, 8.851], [4.147, 0.872, 10.383], [0.59, 2.769, 7.823], [10.373, 3.712, 5.526], [1.861, 9.717, 11.049], [10.183, 8.895, 5.177], [6.639, 7.124, 13.736], [5.043, 0.332, 12.821], [5.103, 5.346, 12.374], [10.746, 4.561, 22.438], [3.095, 3.316, 17.584], [8.842, 4.525, 18.618], [10.483, 7.067, 15.591], [1.997, 0.426, 22.731], [7.246, 8.334, 23.828], [3.742, 3.087, 23.83], [7.246, 9.808, 22.439], [7.34, 9.422, 15.779], [10.767, 2.16, 20.082], [7.246, 1.835, 22.246], [2.01, 0.716, 20.654], [7.546, 0.496, 18.501], [5.494, 1.791, 24.203], [1.996, 1.796, 24.204], [5.523, 0.784, 20.675], [7.151, 1.923, 19.966], [10.746, 3.089, 23.831], [3.747, 9.811, 22.445], [10.46, 7.146, 20.195], [7.243, 3.086, 23.83], [8.641, 8.297, 19.776], [1.996, 7.044, 24.204], [10.749, 8.338, 23.832], [2.618, 4.019, 15.602], [3.746, 1.838, 22.245], [3.858, 5.459, 18.761], [5.496, 0.424, 22.73], [5.494, 5.672, 22.724], [9.279, 9.97, 18.859], [7.249, 7.084, 22.241], [5.543, 5.804, 20.703], [8.992, 1.791, 24.202], [10.998, 0.76, 16.161], [5.46, 3.107, 19.691], [3.881, 2.01, 20.186], [8.997, 7.041, 24.197], [1.995, 5.677, 22.728], [7.029, 7.021, 20.078], [1.992, 4.238, 24.257], [7.466, 3.127, 18.005], [11.103, 4.384, 14.798], [2.129, 1.944, 15.632], [5.494, 4.232, 24.252], [3.778, 1.097, 16.564], [1.872, 6.052, 20.522], [10.752, 1.84, 22.247], [3.747, 8.336, 23.83], [5.412, 2.201, 16.426], [4.383, 4.931, 15.998], [4.576, 10.116, 15.589], [9.201, 0.594, 20.544], [8.994, 4.233, 24.253], [8.928, 5.794, 20.506], [10.748, 9.81, 22.444], [2.837, 7.979, 18.671], [10.692, 3.61, 18.574], [7.245, 4.558, 22.438], [3.92, 6.958, 20.021], [8.855, 3.099, 20.182], [5.497, 7.039, 24.197], [3.745, 7.088, 22.244], [10.757, 7.09, 22.244], [1.6, 5.471, 16.72], [8.995, 5.673, 22.726], [10.858, 0.908, 18.426], [3.743, 4.56, 22.442], [8.996, 0.422, 22.731], [5.498, 9.481, 24.255], [8.994, 9.482, 24.256], [1.998, 9.486, 24.26], [1.959, 4.694, 18.779], [9.588, 2.956, 13.964], [9.947, 9.489, 16.832], [10.667, 6.22, 18.497], [6.965, 7.718, 17.033], [5.88, 9.418, 14.078], [4.31, 6.739, 15.066], [9.198, 4.964, 16.536], [3.858, 0.828, 18.532], [7.842, 5.848, 14.963], [2.729, 9.027, 14.668], [2.288, 9.994, 18.981], [10.996, 10.408, 14.242], [10.154, 0.082, 11.852], [7.316, 1.216, 16.551], [7.174, 5.902, 18.348], [1.567, 0.983, 9.485], [9.224, 8.86, 14.749], [5.506, 8.136, 19.604], [2.136, 3.218, 20.185], [1.115, 7.886, 17.25], [5.338, 4.15, 17.73], [9.268, 1.643, 15.827], [2.065, 9.975, 16.815], [8.032, 10.204, 13.435]]}, "run_times": ["melt and quench of 2 cells with the learned potential PET-MAD, 64 runs (168 atoms): 2,308 to 5,326 s each on 4 vCPUs (AMD EPYC, Intel Xeon).", "r²SCAN relaxation, 125 runs (168 atoms): 147 to 1,434 s each on 16 vCPUs (AMD EPYC, Intel Xeon).", "HSE06 single point, 4 runs (168 atoms): 546 to 1,213 s each on 16 vCPUs (AMD EPYC, Intel Xeon)."]}